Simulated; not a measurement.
{"defect": "interstitial O", "place": "6.3 Å from the electrode's outer plane at interface 1, in the amorphous HfO₂", "stack": "amorphous HfO₂ between TiN(001) electrodes", "series": ["Interstitial O, in a stack of amorphous HfO₂ between TiN(001) electrodes, by its depth"], "model": "The clean cell has 289 atoms and an area of 116 Å², with sides of 10.8 and 10.8 Å. It repeats the electrode and the oxide with no vacuum, so it's a shorted capacitor with two interfaces, whose outer planes of metal are 18.8 Å apart. The electrode is 5 atomic planes of rock-salt TiN(001). It has r²SCAN's lattice. The oxide has its exact formula, with no further oxygen for the electrode. So thin a glass lies partly in layers along the electrodes. The learned potential PET-MAD melted the oxide and cooled it over 19 ps to its bulk's density, with springs that kept the electrode whole and the layers from mixing. r²SCAN took the lowest of 3 such stacks, tried 14 local disturbances on it (none of the last round lowered it by over 0.06 eV), and relaxed its atoms and period. It is one model, and a real interface has many structures. A barrier comes from a straight line through the oxide's inner potentials, extended towards the metal, though in a glass they can bend. ", "method": "Plane-wave PAW DFT, with waves that fade out about a cutoff of 510 eV and end at 561, a shifted 2×2×1 k-mesh and 0.2 eV of Gaussian smearing, extrapolated to none. The meta-GGA r²SCAN and the screened hybrid HSE06 each relaxed all the atoms, and the meta-GGA LAK is a single point on r²SCAN's structures. Each functional's last run had a search for lower electronic states, and a free spin unless a note says otherwise. A hybrid gives the oxide the widest gap of these, and is the least suited to the metal. The learned potential PET-MAD relaxed 29 starts at this site. r²SCAN relaxed 3 of the resulting forms, and then the lowest with its ions moved as for a higher and a lower charge. HSE06 began from r²SCAN's lowest, from any near rival of another charge, and with those moves if a level lay near the Fermi level. Before r²SCAN's lowest form was chosen, another learned potential relaxed 64 distortions of the best so far, and r²SCAN relaxed 1 of the new forms that it gave. The lattice is the clean stack's. Every formation energy includes r²SCAN's step to a 4×4×1 mesh, which is −0.02 eV. The oxide's band edges are its bulk's in the same functional, lined up by the potential at its inner atoms. A glass's lie in the tails of its bands. The cell is neutral, so any charge on the defect comes from the electrodes, whose Fermi level sets it. Every value is for this cell's 8.6 × 10¹³ defects per cm², with no correction to a lone defect. Inside the oxide that density favours smaller charges, lowers a positive defect's levels and raises a negative one's. No value has vibrations or temperature.", "known_errors": "Against 10 measured barriers for electrons, in stacks with stoichiometric interfaces, HSE06 was 1.34 eV off on average (42% of their size), mostly too low. That failed our check, as it did no better between like cases than predicting no change. Against 8 measured barriers for electrons, in stacks with oxidised interfaces, HSE06 was 0.80 eV off on average (25% of their size), mostly too low. That failed our check, as it did no better between like cases than predicting no change. A defect's shift of the barrier had the measured sign in 9 of 9 cases in HSE06, as a median over sites, though 7 of those medians were under 0.1 eV. No formation energy or size of a shift was checked. Where this model's barriers differ from a real gate's, a defect inside the oxide can take another charge there, and its energy differs by about its charge times that. In r²SCAN, doubling the cell's area (at one k-point) lowered the formation energies of charged defects inside the oxide by 0.07 to 0.21 eV in HfO₂ (four cases, averaging 3.5% of their mean size) and by 0.4 to 0.5 eV in SiO₂ (three, 23%). It moved two in amorphous Al₂O₃ by −0.1 and +0.7 eV, the second of which had rebuilt the small cell's glass, and two at an interface by up to 0.06 eV. A harder search, from other random starts, agreed within 0.02 eV in 22 of 23 sampled cases, and lowered one O vacancy in a glass by 1.4 eV (23%). Both used only PET-MAD. Further starts from another learned potential lowered 5 of 50 cases by over 0.1 eV, by a median of 0.4 eV (19%) and up to 4.8, and the method says whether this case had those. No search annealed, so a lower form can still be missed, above all in a glass.", "notes": ["In HSE06 and r²SCAN the bonding also changed over 5 Å from the defect (Hf199–O282 and O255–Hf281), which is particular to this model, and the bands' shifts include that dipole.", "By a continuum model that is good to about a factor of two, with a charge of −2 its periodic copies raise the formation energy by roughly 0.1 eV, against a lone defect's between the same electrodes.", "Only places within 3 to 4 Å of one void were tried, and in a glass a search from 1 Å away has ended half an eV apart."], "conventions": "A formation energy exchanges atoms with O₂ molecules. Edges and peaks count from the Fermi level, and the near atoms' places from the defect, with z rising through the oxide from interface 1 to 2. The barrier runs from the Fermi level to the oxide's conduction edge, and HSE06's is for its own relaxed stack. The bands' shift fades towards a far electrode because the two are shorted. A peak is one in the density of Kohn–Sham states on the oxide's atoms near the defect, between −5 and +2.8 eV, and isn't a charge transition level. An orbital of both spins that lay wholly on those atoms would count as two states. The defect's charge state counts from the clean site, and is inferred from the count of electrons, the spin and the electrode's gain of Bader electrons, where those agree. Other charge states are given if they were found within 0.7 eV in r²SCAN, or 0.35 in HSE06. The electrode's gain is a tenth to four fifths of the charge, since the oxide's polarisation offsets part of it, and its outer layer can take part.", "formation_energy_eV": {"HSE06": -3.78, "LAK": -3.91, "r²SCAN": -4.01}, "inferred_charge_state": {"HSE06": "−2", "LAK": "−2", "r²SCAN": "−2"}, "electron_barrier_of_the_clean_interface_eV": {"HSE06": 1.36, "LAK": 1.04, "r²SCAN": 1.04}, "agreement_of_the_functionals": {"formation_energy": "the same sign in all, with a spread of 0.23 eV, or 6% of its mean size"}, "relaxed_structure": {"HSE06": {"bonds_angstrom": {"O290": {"Hf251": 2.0, "Hf221": 2.12, "Hf162": 2.32}}, "new_bonds_between_host_atoms_angstrom": {"Hf134–O159": 2.25, "O178–Hf205": 2.39, "Hf192–O253": 2.05, "Hf199–O282": 2.48, "O207–Hf219": 2.44}, "broken_bonds_angstrom": {"Hf134–O191": 3.11, "Hf192–O226": 3.11, "Hf221–O253": 3.82, "Hf251–O253": 3.26}, "largest_move_of_a_host_atom_angstrom": {"within 5 Å": 1.45, "beyond": 0.43}, "near_atoms_angstrom": {"O290": [0.0, 0.0, 0.0], "Hf251": [-0.79, 1.58], "Hf221": [-0.98, -1.67, -0.87], "Hf162": [-1.55, 1.55, -0.74], "O253": [-1.42, 1.44, 1.3], "O237": [-1.41, -0.04, -2.11], "O178": [0.3, -2.54, 0.48], "O223": [-2.42, -1.41, 0.42], "O159": [2.3, 0.9, 1.41], "O158": [1.13, -1.91, -1.92], "O196": [1.7, 1.25, -2.17], "O173": [2.59, -1.58, 0.65], "Hf171": [-2.85, 0.05, 1.7], "O232": [-1.36, -0.88, 2.94], "O226": [1.18, 3.13, 0.32], "O141": [-3.43, 0.91, -0.15], "O254": [-0.56, 2.81, -2.1]}}, "r²SCAN": {"bonds_angstrom": {"O290": {"Hf251": 1.99, "Hf221": 2.13, "Hf162": 2.3}}, "new_bonds_between_host_atoms_angstrom": {"Hf134–O159": 2.31, "Hf192–O253": 2.05, "O207–Hf219": 2.44, "O255–Hf281": 2.62}, "broken_bonds_angstrom": {"Hf192–O226": 3.08, "Hf221–O253": 3.82, "Hf251–O253": 3.24}, "largest_move_of_a_host_atom_angstrom": {"within 5 Å": 1.44, "beyond": 0.4}}}, "other_minima_without_the_electronic_search": {"HSE06": [{"eV_higher": 0.28, "bonded_to": "three Hf"}], "r²SCAN": [{"eV_higher": 0.23, "bonded_to": "three Hf"}, {"eV_higher": 4.74, "bonded_to": "three Hf and one O"}]}, "electrons": {"HSE06": {"oxide_edges_nearest_the_defect_in_the_clean_stack_eV": {"valence": -4.27}, "those_edges_as_the_layer_of_defects_shifts_them_eV": {"valence": -3.89, "conduction": 1.66}, "peaks_that_it_adds_in_that_gap": [{"eV": -3.78, "state": "filled", "states_on_the_near_atoms": 2.7, "mostly_on": ["O290", "O223", "O253"]}], "bader_electrons_gained_by_the_electrode": -0.9, "bader_charges": {"O290": -1.34, "Hf251": 2.74, "Hf221": 2.72, "Hf162": 2.76}, "their_changes_from_the_clean_stack": {"Hf251": -0.03, "Hf221": 0.03, "Hf162": 0.03}, "spin_on_the_near_atoms_muB": 0.0, "shift_of_the_oxide's_bands_eV_by_distance_from_that_interface": {"4 Å": 0.35, "7 Å": 0.43, "10 Å": 0.48, "12 Å": 0.36, "15 Å": 0.24}}, "LAK": {"oxide_edges_nearest_the_defect_in_the_clean_stack_eV": {"valence": -3.64}, "those_edges_as_the_layer_of_defects_shifts_them_eV": {"valence": -3.26, "conduction": 1.32}, "peaks_that_it_adds_in_that_gap": [{"eV": -3.11, "state": "filled", "states_on_the_near_atoms": 1.9, "mostly_on": ["O290", "O253"]}], "bader_electrons_gained_by_the_electrode": -0.9, "bader_charges": {"O290": -1.34, "Hf251": 2.74, "Hf221": 2.73, "Hf162": 2.77}, "their_changes_from_the_clean_stack": {"Hf251": -0.03, "Hf221": 0.04, "Hf162": 0.02}, "spin_on_the_near_atoms_muB": 0.0, "shift_of_the_oxide's_bands_eV_by_distance_from_that_interface": {"4 Å": 0.35, "7 Å": 0.41, "10 Å": 0.46, "12 Å": 0.32, "15 Å": 0.21}}, "r²SCAN": {"oxide_edges_nearest_the_defect_in_the_clean_stack_eV": {"valence": -3.49}, "those_edges_as_the_layer_of_defects_shifts_them_eV": {"valence": -3.13, "conduction": 1.32}, "peaks_that_it_adds_in_that_gap": [{"eV": -3.0, "state": "filled", "states_on_the_near_atoms": 2.1, "mostly_on": ["O290", "O253"]}], "bader_electrons_gained_by_the_electrode": -0.86, "bader_charges": {"O290": -1.32, "Hf251": 2.69, "Hf221": 2.67, "Hf162": 2.72}, "their_changes_from_the_clean_stack": {"Hf251": -0.03, "Hf221": 0.03, "Hf162": 0.03}, "spin_on_the_near_atoms_muB": 0.0, "shift_of_the_oxide's_bands_eV_by_distance_from_that_interface": {"4 Å": 0.33, "7 Å": 0.39, "10 Å": 0.44, "12 Å": 0.31, "15 Å": 0.2}}}, "run_times": ["search of the defect's forms with the learned potential PET-MAD (290 atoms): 373 s on 16 vCPUs (AMD EPYC).", "relaxation with r²SCAN, 2 runs (289 atoms): 139 to 1,442 s each on 16 vCPUs (AMD EPYC).", "single point with r²SCAN, 5 runs (289 to 290 atoms): 343 to 1,677 s each on 32 vCPUs (AMD EPYC).", "relaxation with r²SCAN, 6 runs (290 atoms): 584 to 1,026 s each on 32 vCPUs (AMD EPYC).", "relaxations with a learned potential, and not DFT (290 atoms): 17 s on one shared H100.", "single point with HSE06, 3 runs (289 to 290 atoms): 304 to 376 s each on one H200.", "relaxation with HSE06, 4 runs (289 to 290 atoms): 69 to 83 s each on one H200.", "single point with HSE06 (289 atoms): 296 s on one H100.", "single point with LAK, 3 runs (289 to 290 atoms): 721 to 2,044 s each on 32 vCPUs (AMD EPYC)."]}